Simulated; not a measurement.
{"formula": "PbHfO3", "space_group": "Pbam", "property": "the elastic constants, and the bulk, shear and Young's moduli", "method": {"name": "small strains, starting from the crystal as relaxed in vdW-DF2", "program": "VASP 6.6.1", "run_in": "vdW-DF2", "as_run": ["VASP strained the relaxed crystal, in vdW-DF2."], "in_general": "The cell is strained slightly along each independent direction, its atoms are relaxed, and the elastic constants are read from the stresses, in the ground state's own method and magnetic order. The moduli are Hill's means for a dense polycrystal at 0 K. They say how a perfect crystal gives at first, and nothing of when it yields or breaks. Our DFT code, VASP or ABINIT gives the forces and stresses, and our own scripts fit the constants to them. Outside our DFT code they also relax the atoms, and they correct VASP's stress for its cutoff."}, "notes": ["VASP strained the relaxed crystal, in vdW-DF2."], "values": {"bulk_modulus_in_GPa": 116, "shear_modulus_in_GPa": 73, "Young's_modulus_in_GPa": 181}, "structure": {"cell": {"a": 5.993, "b": 11.979, "c": 8.392}, "sites": [["Pb", "4g", 0.2145, 0.1295, 0], ["Pb", "4h", 0.2133, 0.1233, 0.5], ["Hf", "8i", 0.2434, 0.3757, 0.2504], ["O", "4e", 0, 0, 0.292], ["O", "4f", 0, 0.5, 0.2733], ["O", "4g", 0.2155, 0.9042, 0], ["O", "4h", 0.2361, 0.8448, 0.5], ["O", "8i", 0.0208, 0.2426, 0.2193]], "relaxed_in": "vdW-DF2", "starting_structure": "a measured one from the Crystallography Open Database"}, "notes_on_the_results": {"notes": ["Elastic constants in GPa (atoms relaxed under strains of about 1%, x along a and y in the plane of a and b): C₁₁ = 189, C₁₂ = 69.7, C₁₃ = 53.0, C₂₂ = 239, C₂₃ = 75.8, C₃₃ = 231, C₄₄ = 71.3, C₅₅ = 67.2, C₆₆ = 74.6.", "A polycrystal, by Hill's mean: bulk modulus 116 GPa, shear modulus 73.0 GPa, Young's modulus 181 GPa, Poisson's ratio 0.24."]}, "run_times": {"this_calculation": ["The learned potential PET-OMat, finite-difference Hessian to precondition DFT's relaxation, 7 runs (40 atoms): 13 to 21 s each on 4 vCPUs, summing to 2.2 min.", "VASP, vdW-DF2 relaxation in a fixed cell for the elastic constants, 7 runs (40 atoms, 36 k-points): from 19 min (5 steps) to 79 min (10 steps) on 32 vCPUs, summing to 6.3 h.", "Together these used 200 vCPU-hours."]}}